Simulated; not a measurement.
{"formula": "In8As7P", "space_group": "F-43m", "property": "point defect", "of": {"defect": "C on As's site", "site": ["As", "4a", 0, 0, 0]}, "method": {"name": "r²SCAN+rVV10 supercell at one k-point, searched from several starting structures in PBEsol, corrected for its size, and set against HSE06's band edges", "program": "VASP 6.6.1, with our DFT code for the band edges and the permittivity, and pydefect 0.10.1 for the correction", "known_error": "Twenty-four acceptors' levels were 0.26 eV from measured ones on average, and mostly too deep; formation energies were 0.5 eV off for Schottky and Frenkel pairs, nearly all in halides, and a like calculation of neutral oxygen vacancies was 0.8 eV off."}, "notes": ["Only the nearest neighbours are listed, so longer bonds may be left out."], "caution": "The crystal's structure or ground state is in some doubt; see the notes after the results.", "values": {"host_band_gap_eV": 0.53, "stable_charges": [0, -1], "transition_levels": [{"charges": "0/-1", "above_valence_band_eV": 0.03, "below_conduction_band_eV": 0.51, "kind": "shallow acceptor"}], "formation_energy_with_fermi_level_at_valence_band_top_eV": {"0": 2.87, "-1": 2.9}, "formation_energy_with_fermi_level_in_mid_gap_eV": 2.63, "growth_for_these_energies": {"favours_the_defect": "most", "chemical_potentials_from_elements_at_0_K_eV": {"C": 0.0, "As": -0.72}, "in_equilibrium_with": ["elemental C", "elemental In", "solid InP from the Materials Project"]}}, "structure": {"cell": {"a": 12.114}, "sites": [["In", "16e", 0.1251, 0.1251, 0.1251], ["In", "16e", 0.6228, 0.6228, 0.6228], ["As", "4a", 0, 0, 0], ["As", "24g", 0.5004, 0.25, 0.25], ["P", "4b", 0.5, 0.5, 0.5]], "relaxed_in": "r²SCAN+rVV10", "starting_structure": "an ordered model of a disordered alloy, made by putting other elements into a structure from the Materials Project or the Crystallography Open Database and relaxing it with the learned potential PET-OMat"}, "ground_state": {"method": "r²SCAN+rVV10", "program": "our DFT code", "energy_above_hull_meV_per_atom": 2, "magnetic_order": "none"}, "notes_on_the_results": {"notes": ["Charges from +1 to −1 were calculated, in a supercell of 64 atoms whose images lie 12.1 Å apart. There, at one mean-value k-point, away from Γ, VASP relaxed six defect structures with PBEsol, and then, with r²SCAN+rVV10, the best at each charge that the defect held. A relaxation stops, often at its first step in the second functional, once it is predicted to gain under 4 meV more in the first or 8 meV in the second, and that gain is counted. One that runs out of steps may have up to 50 meV left. The size correction (after Kumagai and Oba) uses a static permittivity of 14.5, from our DFT code's perturbation theory with r²SCAN. That functional gives this crystal a direct gap of only 0.26 eV, so the permittivity is a rough one, from a coarse k-mesh that avoids the points of high symmetry. Of two sites it is on the one that is lowest at a charge of −1, by 0.03 eV in PBEsol. Its other charges were started only there, and on another site its levels may differ.", "Aligned by the mean electrostatic potential, HSE06's valence-band top lies 0.15 eV below r²SCAN+rVV10's, and its conduction-band bottom 0.15 eV above r²SCAN+rVV10's, whose gap is 0.23 eV with the supercell's settings. Unless it is said below, a deep level stays put while those edges move, so its depth changes by that edge's shift.", "The level (0/−1) is shallow: no deeper state of its hole was found by a search that began in PBEsol, and a hydrogen-like model with a calculated band mass of 0.39 free-electron masses binds it by roughly 0.025 eV.", "At a charge of −1, it has 4 In at 2.24 Å, where As had 4 In at 2.63 Å.", "These energies put the crystal 2 meV per atom above its competing phases of other formulas, which is within the functional's error, so it is taken as level with them, which narrows the chemical potentials' range or fixes them.", "The remaining notes are on the crystal's structure and ground state.", "In r²SCAN+rVV10, a gap as narrow as this crystal's is often half the real one, or less."]}, "run_times": {"this_property": ["Our DFT code, r²SCAN single point, 2 runs (16 atoms): 9 s (3×3×3 k-mesh) and 18 s (5×5×5 k-mesh) on 4 vCPUs (AMD EPYC).", "Our DFT code, r²SCAN single point with band energies (16 atoms, 4×4×4 k-mesh, bands at 32 k-points): 14 s on 16 vCPUs (AMD EPYC).", "Our DFT code, r²SCAN single point with band energies, 3 runs (16 atoms, 4×4×4 k-mesh): from 13 s (bands at 2 k-points) to 17 s (bands at 4 k-points) on 4 vCPUs (AMD EPYC), summing to 45 s.", "Our DFT code, HSE06 single point (16 atoms, 4×4×4 k-mesh): 1.7 min on 16 vCPUs (AMD EPYC).", "Our DFT code, HSE06 single point with band energies (16 atoms, 4×4×4 k-mesh, bands at 2 k-points): 2.8 min on 16 vCPUs (AMD EPYC).", "Our DFT code, r²SCAN DFPT permittivity and Born charges with their ground state (16 atoms, 3×3×3 k-mesh): 91 s on 16 vCPUs (AMD EPYC).", "Our DFT code, r²SCAN DFPT Γ-point phonons with their ground state (16 atoms, 3×3×3 k-mesh): 12 min on 16 vCPUs (AMD EPYC).", "pydefect, finite-size charge corrections, 5 runs: 2 s each on 4 vCPUs (Intel Xeon), summing to 10 s.", "Its runs, timed or not, include those on the perfect crystal, and any on an element, but not those behind its hull of competing phases."]}}